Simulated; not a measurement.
{"formula": "Ba2BiFeS5", "space_group": "Pnma", "property": "relaxed structure and ground state", "method": {"name": "PBE+U (U = 3.5 eV on Fe)", "program": "dft", "in_general": "The crystal is relaxed with density functional theory in a plane-wave PAW code, using PBE+U, with spin. That is PBE, a GGA functional, with Dudarev's U of 2.4 eV on V, 2.8 eV on Cr, 3.9 eV on Mn, 3.5 eV on Fe, 3.32 eV on Co, 6.2 eV on Ni, 4.38 eV on Mo and 6.2 eV on W. DFT starts from a learned potential's guess (PET-MAD or PET-OMat) where that lies near the starting structure, and from the starting structure too where the guess goes far. A few collinear magnetic orders are tried wherever a moment survives, and the relaxation keeps the starting symmetry unless such an order, or an order of the orbitals, lowers it. All this is at 0 K, for perfectly ordered crystals, without zero-point energy, spin–orbit coupling or long-range dispersion forces. Each U acts on the metal's d orbitals, made orthogonal to its neighbours' orbitals. The values are those that Wang et al. use (2021, Sci. Rep. 11, 15496), but we refitted V's, Cr's and Fe's to measured enthalpies, since theirs act on other orbitals and are too strong on these. With a U the d electrons can settle in several states. So where a magnetic ion's electrons have a choice of orbitals, or a magnet has little or no gap, the DFT code searches for the lowest state within the cell. Where its orbitals have less symmetry than the crystal, the atoms are free to follow.", "caveats": ["The U was chosen for oxides and halides. In our tests with r²SCAN and its own U on 17 magnetic insulators of Cr to Ni with S, Se or Te, the gaps missed the measured ones by 0.6 eV on average with that U, and by 0.7 without. Those of Cr and Mn stayed too narrow, and those of FePS₃, La₂Co₂O₃Se₂ and NiS₂ became about 1 eV too wide. It also gave gaps of about 1.5 eV to NiS, which is probably a metal (Panda et al., arXiv:1311.7443), and to FeS as it relaxed from NiS's structure, though its real form has 0.04 (quoted by Ricci and Bousquet, arXiv:1511.01327).", "Spin–orbit coupling, which is left out, may narrow or close this gap. In our tests on 266 insulators with bismuth, pooled over methods from PBE and r²SCAN to hybrids and G₀W₀, it took 0.45 eV off the gap in the median, and up to 1.7."]}, "notes": ["The U was chosen for oxides and halides. In our tests with r²SCAN and its own U on 17 magnetic insulators of Cr to Ni with S, Se or Te, the gaps missed the measured ones by 0.6 eV on average with that U, and by 0.7 without. Those of Cr and Mn stayed too narrow, and those of FePS₃, La₂Co₂O₃Se₂ and NiS₂ became about 1 eV too wide. It also gave gaps of about 1.5 eV to NiS, which is probably a metal (Panda et al., arXiv:1311.7443), and to FeS as it relaxed from NiS's structure, though its real form has 0.04 (quoted by Ricci and Bousquet, arXiv:1511.01327)."], "values": {"volume_Å3_per_atom": 27.63, "density_g_per_cm3": 4.67, "band_gap_eV": 1.24, "least_direct_gap_eV": 1.26, "magnetic_order": "antiferromagnetic", "net_spin_moment_μB_per_formula_unit": 0.0, "largest_atomic_spin_moment_μB": 3.51}, "structure": {"cell": {"a": 12.26, "b": 8.914, "c": 9.102}, "sites": [["Ba", "8d", 0.1766, 0.0075, 0.1187], ["Bi", "4c", 0.4832, 0.25, 0.9704], ["Fe", "4c", 0.4039, 0.25, 0.3247], ["S", "4c", 0.0047, 0.25, 0.9722], ["S", "4c", 0.2248, 0.25, 0.3828], ["S", "4c", 0.2864, 0.25, 0.8734], ["S", "8d", 0.0567, 0.5444, 0.6799]], "relaxed_in": "PBE+U (U = 3.5 eV on Fe)", "starting_structure": "a measured one from the Crystallography Open Database", "before_relaxation": {"space_group": "Pnma", "cell": {"a": 12.121, "b": 8.913, "c": 8.837}, "sites": [["Ba", "8d", 0.1774, 0.0089, 0.1166], ["Bi", "4c", 0.4827, 0.25, 0.9673], ["Fe", "4c", 0.4052, 0.25, 0.3279], ["S", "4c", 0.0054, 0.25, 0.963], ["S", "4c", 0.2249, 0.25, 0.3835], ["S", "4c", 0.2854, 0.25, 0.8737], ["S", "8d", 0.0552, 0.5457, 0.6815]]}}, "measured": ["Measured at an unlisted temperature: a = 12.121 Å, b = 8.913 Å and c = 8.837 Å (Geng et al., Inorganic Chemistry, 2011; COD 4324723). The relaxed volume is 4.2% larger. In the measured cell, the relaxed fractional coordinates put every atom within 0.09 Å of its measured place."], "notes_on_the_results": {"notes": ["Relaxed Ba₂BiFeS₅: space group Pnma, 36 atoms in the primitive cell, 27.63 Å³ per atom, 4.67 g/cm³", "Neighbours: Ba has 8 S at 3.29 to 3.41 Å. Bi has 6 S (3 at 2.57 to 2.69 and 3 at 3.09 to 3.25 Å). Fe has 4 S (1 at 2.22, 1 at 2.26 and 2 at 2.31 Å) [FeS₄ tetrahedron]. S1 has 1 Fe at 2.22 Å and 4 Ba at 3.30 Å. S2 has 1 Fe at 2.26 Å, 1 Bi at 3.25 Å and 4 Ba (2 at 3.29 and 2 at 3.37 Å). S3 has 1 Bi at 2.57 Å and 4 Ba (2 at 3.29 and 2 at 3.39 Å). S4 has 1 Fe at 2.31 Å, 2 Bi at 2.69 and 3.09 Å and 2 Ba at 3.33 and 3.41 Å. The shortest Bi–Fe distance is 3.37 Å and Ba–Fe 3.66 Å.", "Formation energy: not given, since in PBE+U it is measured from an energy of Fe fitted to oxides and halides, which may not hold here. In our tests in r²SCAN+U such fitted energies put FeS₂, MoS₂, VN, WC and NiAl 0.3 to 0.6 eV per atom above their measured enthalpies.", "Energy above competing phases: not given, for the same reason.", "Magnetism: antiferromagnetic, with no net moment. Spins are opposed in all of the Fe–Fe pairs at 5.97 Å and in half at 6.28 Å. The moments within atomic spheres, whose radii are about 0.4 of each atom's shortest bond and so grow with it, are Fe ±3.51, S1 ±0.17, S2 ±0.14, S4 ±0.12 μB.", "This is the lowest state found from ten collinear starts. On the structure relaxed from parallel spins, rougher runs with fewer k-points give the states these energies in meV per Fe, by the share of Fe–Fe pairs that are opposed: this order (all at 5.97 Å and half at 6.28 Å), −12.4; half at 5.97 Å and half at 6.28 Å, −10.8; half at 5.97 Å and all at 6.28 Å, −6.4; all at 5.97 Å and none at 6.28 Å, −6.1; parallel, 0. With the full k-points, and relaxed only where that promised a gain, this state lies 11.5 meV per Fe below parallel spins. Relaxing this order promised next to no gain, so its structure is the one to which the parallel start relaxed. The list leaves out further states, from −5.6 up.", "Occupations of the d shells' natural orbitals, out of 1 for each spin, with U = 3.5 eV on Fe: Fe, majority 1.00 × 2, 0.99 × 3 and minority 0.38, 0.33 × 2, 0.14, 0.13.", "Band gap (PBE+U): 1.24 eV, indirect. The least direct gap is 1.26 eV. That is in the zone of the magnetic cell, which is twice as large as the crystal's primitive cell and folds its bands. Spin–orbit coupling, which is left out, may narrow or close this gap. In our tests on 266 insulators with bismuth, pooled over methods from PBE and r²SCAN to hybrids and G₀W₀, it took 0.45 eV off the gap in the median, and up to 1.7."], "on_the_method": {"caveats": ["Formation energy: not given, since in PBE+U it is measured from an energy of Fe fitted to oxides and halides, which may not hold here. In our tests in r²SCAN+U such fitted energies put FeS₂, MoS₂, VN, WC and NiAl 0.3 to 0.6 eV per atom above their measured enthalpies."]}}, "run_times": {"this_calculation": ["The learned potential PET-OMat, first guess at the structure, which DFT may not use (36 atoms): 11 s on 4 vCPUs (AMD EPYC).", "PBE+U single point, 6 runs (36 atoms, spin-polarised): from 35 s (8 k-points, light settings) to 2.4 min (18 k-points) on 4 vCPUs (Intel Xeon), summing to 6.1 min.", "PBE+U single point, 10 runs (spin-polarised): from 15 s (72 atoms, 9 k-points, light settings) to 63 s (72 atoms, 24 k-points) on 16 vCPUs, summing to 6.5 min.", "PBE+U relaxation (36 atoms, 24 k-points, spin-polarised, 7 steps): 57 s on 16 vCPUs (Intel Xeon).", "PBE+U single point (36 atoms, 8 k-points, light settings): 34 s on 4 vCPUs (Intel Xeon).", "PBE+U single point with band energies, 3 runs (72 atoms, 24 k-points, spin-polarised): from 65 s (bands at 10 k-points) to 4.1 min (bands at 32 k-points) on 16 vCPUs, summing to 9.2 min.", "Together these used 4.9 vCPU-hours."]}}